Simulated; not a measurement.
{"formula": "Rb5SiO4(OH)", "space_group": "C2/m", "property": "orbital make-up of the electronic states", "method": {"name": "r²SCAN, with Löwdin's projections of the states", "program": "our DFT code", "known_error": "In our tests on 61 crystals, our DFT code and VASP agreed within 0.05 eV on a centre and 1 point on a share nine times in ten, but another choice of orbitals often changes a share by 10 to 60% of itself, and typically moves a centre by 0.1 eV, or by 0.3 for an early metal's d and 0.7 for a metal's p."}, "notes": ["Our DFT code projects the states on free atoms' orbitals, made orthogonal by Löwdin's method, and our own script averages over energy, so counts and shares are approximate.", "A shell's centre is the mean energy of the middle 80% of its filled states, over all its element's atoms, and its marks are the means around their 10% and 90% points. Its count includes its share of the bonds, so a formally empty shell has one too.", "What a shell has below the lowest energy that is counted, as in the 2s bands of N, O and F, is left out, so its count can be short.", "Energies are from the valence-band top, and states are counted down to −12 eV, or −17 for Rb 4p. A shell may have gaps between its marks, so its centre is a mean and needn't be a level. Weight in a distant band can pull a mark far out, and the centre too.", "The shares of the highest filled and the lowest empty state are means over any states that are degenerate with them. Those within 0.3 eV can differ, since a flatter band nearby can outweigh that state.", "These states are calculated without spin–orbit coupling, which would split Rb 4p.", "The remaining notes are on the crystal's structure and ground state.", "The gap in r²SCAN is typically 20 to 30% too narrow, by our tests."], "caution": "Some of these results are doubtful; see the notes after them.", "values": {"filled_shells": {"Rb 4p": {"electrons_per_atom": 6.0, "centre_eV": -10.2, "lower_mark_eV": -10.8, "upper_mark_eV": -9.7}, "H 1s": {"electrons_per_atom": 0.3, "centre_eV": -5.2, "lower_mark_eV": -6.1, "upper_mark_eV": -5.1}, "Si 3p": {"electrons_per_atom": 0.9, "centre_eV": -2.89, "lower_mark_eV": -4.0, "upper_mark_eV": -2.0}, "O 2p": {"electrons_per_atom": 5.3, "centre_eV": -1.55, "lower_mark_eV": -4.2, "upper_mark_eV": -0.1}}, "shares_within_0.3_eV_of_the_valence_band_top_percent": {"O 2p": 96, "the rest": 4}, "shares_within_0.3_eV_of_the_conduction_band_bottom_percent": {"O 2p": 3, "H 1s": 1, "the rest": 96}, "shares_of_the_highest_filled_state_percent": {"O 2p": 97, "the rest": 3}, "shares_of_the_lowest_empty_state_percent": {"H 1s": 1, "O 2p": 1, "the rest": 98}}, "structure": {"cell": {"a": 7.381, "b": 10.773, "c": 11.957, "beta": 106.26}, "sites": [["Rb", "4g", 0, 0.1924, 0], ["Rb", "4i", 0.2311, 0, 0.4694], ["Rb", "4i", 0.2874, 0, 0.8969], ["Rb", "8j", 0.1526, 0.2598, 0.3017], ["H", "4h", 0, 0.2879, 0.5], ["Si", "4i", 0.3294, 0, 0.1957], ["O", "4h", 0, 0.1985, 0.5], ["O", "4i", 0.1084, 0, 0.2019], ["O", "4i", 0.4783, 0, 0.3276], ["O", "8j", 0.1303, 0.3753, 0.875]], "relaxed_in": "r²SCAN", "starting_structure": "a calculated one from the Materials Project"}, "ground_state": {"method": "r²SCAN", "program": "our DFT code", "energy_above_hull_meV_per_atom": 0, "magnetic_order": "none"}, "notes_on_the_results": {"notes": ["The highest energy at which Rb 4p holds most of the states is −9.50 eV, and the next band begins 4.15 eV above that.", "The rest of the states lies in shells that aren't named, such as most elements' outer s, or in no orbital, as between the atoms. At the conduction-band bottom it is so large that the named shells are a poor description. Most metals' empty p shells aren't projected on, so their neighbours' counts and shares take in part of that weight."]}, "run_times": {"this_property": ["Our DFT code, r²SCAN single point with density of states (24 atoms, 75 k-points, 500-point k-mesh for the density of states): 59 s on 16 vCPUs (AMD EPYC)."]}}